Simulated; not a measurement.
{"formula": "BeCrSnF6", "space_group": "P1", "property": "magnetic ground state among collinear orders", "method": {"name": "r²SCAN+U+rVV10 (U = 1 eV on Cr)", "program": "dft", "known_error": "On oxides and halides with a U in our tests, it told rightly whether a magnet has a net moment or is an antiferromagnet in 158 of 184, missed measured ordered moments by 0.3 μB on average, and gave an order to 10 of 11 that really have none. Its competing phases and elements may have used any of our builds. Put on one zero, their energies agreed within 0.13 meV per atom in nine of ten, but about one magnetic run in fifty ended in another state."}, "notes": ["The moments are spins alone, and a site's is that within a sphere whose radius is about 0.4 of its atom's shortest bond.", "The values with spin–orbit coupling rest on a further run, with no atom moved and the spins started along c. All the others leave it out.", "In our tests on five chlorides and bromides, the gap in r²SCAN with a U was up to 1.5 eV too narrow. We have tested no fluoride, whose gap may be several eV too narrow."], "caution": "Some of these results are doubtful; see the notes after them.", "structure": {"cell": {"a": 4.971, "b": 4.942, "c": 5.465, "alpha": 82.85, "beta": 67.17, "gamma": 85.8}, "sites": [["Be", "1a", 0, 0, 0], ["Cr", "1a", 0.4055, 0.1358, 0.3476], ["Sn", "1a", 0.7398, 0.5898, 0.6833], ["F", "1a", 0.1112, 0.8656, 0.7391], ["F", "1a", 0.1453, 0.464, 0.4121], ["F", "1a", 0.2341, 0.0129, 0.1134], ["F", "1a", 0.6107, 0.2357, 0.5644], ["F", "1a", 0.7269, 0.8463, 0.2159], ["F", "1a", 0.8749, 0.2945, 0.9531]], "relaxed_in": "r²SCAN+U+rVV10 (U = 1 eV on Cr)", "starting_structure": "a calculated one from the Alexandria database"}, "values": {"magnetic_order": "ferromagnetic", "kind_of_order_is_decided_in_this_method": false, "net_moment_μB_per_formula_unit": 4.0, "magnetisation_T": 0.38, "site_moments_μB": {"Cr": 3.08}, "with_spin_orbit": {"sizes_of_spin_moments_μB": {"Cr": 3.08}, "net_spin_moment_μB_per_formula_unit": 4.0}, "without_it_on_the_same_k_points": {"sizes_of_spin_moments_μB": {"Cr": 3.08}, "net_spin_moment_μB_per_formula_unit": 4.0}, "list_of_orders": [{"order": "parallel spins", "energy_meV_per_magnetic_atom": 0}, {"order": "spins opposed in all of the Cr–Cr pairs at 4.94 Å, all at 4.97 Å and all at 5.47 Å", "energy_meV_per_magnetic_atom": 0.2}, {"order": "spins opposed in none of the Cr–Cr pairs at 4.94 Å, all at 4.97 Å and all at 5.47 Å", "energy_meV_per_magnetic_atom": 0.2}, {"order": "spins opposed in all of the Cr–Cr pairs at 4.94 Å, none at 4.97 Å and none at 5.47 Å", "energy_meV_per_magnetic_atom": 0.2}]}, "ground_state": {"method": "r²SCAN+U+rVV10", "program": "dft", "energy_above_hull_meV_per_atom": 83}, "notes_on_the_results": {"notes": ["By their coarse meshes of k-points, the list's energies can be several meV off.", "The lowest orders that were compared lie within 1 meV per magnetic atom of each other, so in this method the crystal would order only below about 10 K, if at all, unless other pairs of spins couple more strongly.", "The magnetic order is undecided, since the lowest states are too close to rank with confidence. One of them has opposed spins and no net moment, and the values are for another.", "This is the lowest state found from eight collinear starts. The list's distances and energies, per Cr, are from rougher runs with fewer k-points, on the structure relaxed from parallel spins. With the full k-points, and relaxed only where that promised a gain, the best other state lies 0.2 meV per Cr higher. The gap depends on the order: in r²SCAN+U+rVV10 and on the same k-points, another state, with opposed spins and no net moment, has a gap that is 0.07 eV wider. The list leaves out further states, from +0.2 up.", "The electrons with a U may settle in several states, and this is the lowest that a search found in this cell."]}}